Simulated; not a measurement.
{"formula": "KPu4Cl12", "space_group": "Im-3", "property": "relaxed structure and formation energy", "method": {"name": "r²SCAN+rVV10", "program": "dft", "known_error": "On compounds of Pa to Cm in our tests, with or without rVV10, it missed over 50 measured formation enthalpies by 0.07 to 0.08 eV per atom and 147 volumes by 2.2% on average."}, "notes": ["A learned potential took the relaxation's first steps, and DFT finished it. No distortion of lower symmetry was looked for, except any that an order of spins or orbitals brings, so the crystal may be unstable against one.", "The values with spin–orbit coupling rest on a further run, with no atom moved and the spins started along c. All the others leave it out. With Pa to Cm we haven't tested the coupling's effect on the formation energy against measurement, and it can differ much between functionals and between programs.", "The hull is built from a list of measured and predicted phases of these elements, in the same method. Most of those were relaxed by a learned potential and then loosely by DFT, which in a few left the potential's cell as it was.", "In our tests the cohesive energies of Th to Cm missed by up to 1 eV per atom.", "The density takes Pu's mass number as 244.", "The states at the Fermi level are averaged over about 0.1 eV.", "The formation energy is relative to bcc K, distorted δ-Pu (not its usual form, antiferromagnetic in r²SCAN+rVV10, unlike the real metal) and Cl₂ molecules.", "Our list of phases has no other structure of this formula, so none was compared.", "A partly filled 5f shell has several states in r²SCAN, and a calculation can end in one that is up to 0.1 eV per atom above the lowest, with another gap and another ranking of the magnetic orders.", "The moments on plutonium are the spins alone, without the orbital moment, which opposes the spin and is usually as large or larger. The real moments on plutonium, and their order, may be quite different, or they may vanish. With five 5f electrons plutonium's real moment is about 1 μB at most, and with six it is zero, so a larger spin here doesn't mean a larger real moment.", "Plutonium has no stable isotope, so this crystal is radioactive.", "r²SCAN+rVV10 can give a metal moments that are too large, or that the real one lacks, and can choose the wrong order."], "caution": "Some of these results are doubtful; see the notes after them.", "structure": {"cell": {"a": 10.317}, "sites": [["K", "2a", 0, 0, 0], ["Pu", "8c", 0.25, 0.25, 0.25], ["Cl", "24g", 0, 0.1709, 0.2963]], "relaxed_in": "r²SCAN+rVV10", "before_relaxation": {"source": "a calculated one from the Alexandria database", "space_group": "Im-3", "cell": {"a": 10.496}, "sites": [["K", "2a", 0, 0, 0], ["Pu", "8c", 0.25, 0.25, 0.25], ["Cl", "24g", 0, 0.1825, 0.2893]]}}, "values": {"formation_energy_eV_per_atom": -2.4, "energy_above_hull_meV_per_atom": 97, "cohesive_energy_eV_per_atom": 4.25, "band_gap_eV": 0.0, "states_at_fermi_level_per_eV_per_atom": 0.54, "unenhanced_sommerfeld_coefficient_mJ_per_K2_per_mol_of_atoms": 1.28, "density_g_per_cm3": 4.36, "volume_Å3_per_atom": 32.29, "magnetic_order": "ferromagnetic", "kind_of_order_is_decided_in_this_method": true, "net_moment_μB_per_formula_unit": 21.0, "formation_energy_with_spin_orbit_eV_per_atom": -2.361, "band_gap_with_spin_orbit_eV": 0.0, "states_at_fermi_level_with_spin_orbit_per_eV_per_atom": 0.57, "dimensions_of_bonding": 3, "is_polar": false, "nearest_neighbours_Å": {"Pu–Cl": 2.75, "K–Cl": 3.53}, "neighbours": {"K": "12 Cl at 3.53 Å [KCl₁₂ icosahedron]", "Pu": "6 Cl at 2.75 Å [PuCl₆ octahedron, angles 86 to 94°]", "Cl": "2 Pu at 2.75 Å (140° apart) and 1 K at 3.53 Å"}, "lowest_mixture_of_other_formulas": [{"formula": "Pu2Cl5", "space_group": "C2/c", "share_of_atoms": 0.412, "formation_energy_eV_per_atom": -2.505, "structure_is_from": "OQMD"}, {"formula": "PuCl3", "space_group": "P6_3/m", "share_of_atoms": 0.353, "formation_energy_eV_per_atom": -2.514, "structure_is_from": "the Materials Project"}, {"formula": "K2PuCl5", "space_group": "Pnma", "share_of_atoms": 0.235, "formation_energy_eV_per_atom": -2.459, "structure_is_from": "the Materials Project"}], "energy_above_that_mixture_meV_per_atom": 97}, "notes_on_the_results": {"notes": ["Through its 6 Cl, Pu shares corners with 6 Pu (Pu–Cl–Pu 140°). That count leaves out K.", "A distortion to a lower symmetry strains the crystal by up to 0.4%, which is averaged out in the structure that is given.", "Its Fermi level lies about 0.1 eV above a gap of about 0.6 eV, with 1 electron between them for every 17 atoms. r²SCAN puts the filled 5f levels of plutonium too high and the empty ones too low, which can close a gap, and then makes its magnetic order unreliable. Such salts are usually insulators, so the real crystal may well have a gap."]}, "run_times": {"relaxation_and_ground_state": ["The learned potential PET-OMat, first guess at the structure, which DFT may not use (17 atoms): 10 s on 4 vCPUs (AMD EPYC).", "r²SCAN+rVV10 single point, 5 runs (17 atoms, spin-polarised): from 64 s to 2.8 min (both of those: 3×3×3 k-mesh, light settings) on 4 vCPUs (Intel Xeon), summing to 11 min.", "r²SCAN+rVV10 single point, 15 runs (spin-polarised): from 50 s (17 atoms, 3×3×3 k-mesh, light settings) to 8.9 min (34 atoms, 108 k-points) on 16 vCPUs, summing to 43 min.", "r²SCAN+rVV10 relaxation, 8 runs (spin-polarised): from 2.9 min (17 atoms, 4×4×4 k-mesh, 6 steps) to 16 min (34 atoms, 108 k-points, 2 steps) on 16 vCPUs (Intel Xeon), summing to 92 min.", "r²SCAN+rVV10 single point with band energies, 2 runs (17 atoms, 192 k-points, spin-polarised): 5.2 min (bands at 27 k-points) and 5.8 min (bands at 107 k-points) on 16 vCPUs (Intel Xeon).", "r²SCAN+rVV10 single point with density of states (17 atoms, 32 k-points, 256-point k-mesh for the density of states, spin-polarised): 53 s on 16 vCPUs (AMD EPYC).", "r²SCAN+rVV10+SOC single point with density of states (17 atoms, 32 k-points, 256-point k-mesh for the density of states): 13 min on 16 vCPUs (Intel Xeon).", "Together these used 43 vCPU-hours."]}}